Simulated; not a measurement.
{"material": "Al₀.₂₅Ga₀.₇₅N/In₀.₀₆₂₅Al₀.₉₃₇₅N on AlN(0001)", "family": "junctions of wurtzite nitrides and oxides", "design": {"substrate": "AlN", "face": "0001", "first": "Al0.25Ga0.75N", "second": "In0.0625Al0.9375N"}, "junction": "Al₀.₂₅Ga₀.₇₅N/In₀.₀₆₂₅Al₀.₉₃₇₅N on AlN(0001)", "substrate": "AlN", "face": "0001", "method": "VASP. Each layer is strained to the substrate's lattice and relaxed in r²SCAN+rVV10. Its band edges are HSE06's, plus the shift that spin–orbit coupling gives the valence edge in r²SCAN. A superlattice of the two, relaxed in r²SCAN, lines them up. An alloy's conduction edge is the centre of its lowest unfolded valley.", "check_against_measurements": {"summary": "Against ten measured wurtzite junctions, all with GaN or ZnO as one side, changes in the barrier for holes were worse than predicting none. That comes from ScAlN on GaN, which missed a second-hand value (Jin et al., 2020, as quoted by Lonergan et al., 2026) by 0.79 eV. Our DFT code gives the same barrier within 0.01, and the cause is unchecked. Scandium was left out of these rules after that was seen. The other nine missed by 0.07 on average, where their measured barriers average only 0.11 and none is over 0.25, so they miss the bar too. Of four barriers for electrons, two came out at about half the measured value, and one at over twice it. Larger barriers are unchecked, and the gaps weren't scored.", "properties": {"barrier for electrons": {"bar": "missed, with only four measured junctions against the six needed, which were 0.18 eV off on barriers that average 0.33", "least_change_taken_as_resolved": "0.35 eV"}, "barrier for holes": {"bar": "missed, with an error in a change of 0.25 eV, or 0.09 without one junction with scandium, where predicting no change has 0.17 and the bar is half of that", "least_change_taken_as_resolved": "0.35 eV"}}, "failed": {"barrier for holes, counting one junction with scandium, which was then left out of the family": "an error in a change of 0.25 eV, against a bar of 0.09 and 0.17 for predicting no change"}}, "limits": "The atoms are at rest and the interfaces abrupt. Each layer is taken as coherent and uniform, whether or not it could be grown so. This method's gaps are mostly too small, by up to about 0.3 eV in cubic III–V compounds, 0.5 in cubic II–VI ones and 0.9 in ZnO, so it can close a narrow gap that is really open. On this polar face the layers' polarisation gives them fields. The barriers are the steps at the interfaces, without those. An alloy's small cell can split its top valence bands without any strain, which lifts its valence edge. The small cell also mixes the valleys, so the conduction edge can lie 0.3 eV above the cell's lowest level, and is then uncertain by about 0.1. The line-up is the mean over two cuts of the alloy's cell, of which the first is shown.", "definition": "A barrier is the step in energy that a carrier meets in passing from the first layer into the second, as the mean of the superlattice's two interfaces. For electrons it is the second layer's conduction edge less the first's, and for holes the first layer's valence edge less the second's.", "barriers_eV": {"HSE06": {"electrons": 0.659, "holes": 0.474}, "HSE06 with spin–orbit coupling": {"electrons": 0.659, "holes": 0.46}}, "alignment_as_calculated": "of type I, with both carriers in the first layer", "fields_along_0001_in_the_superlattices_layers_MV_per_cm": [-3.2, 3.2], "first_layer": {"material": "Al0.25Ga0.75N", "cell": "one special quasirandom structure of 32 atoms", "unstrained_a_by_Vegards_law_A": 3.162, "mean_strain_in_plane_percent": -1.9, "strain_along_growth_axis_percent": 1.06, "mean_tensile_stress_in_plane_GPa": -9.1, "mean_bond_lengths_A": {"Al–N": 1.876, "Ga–N": 1.927}, "band_gap_eV": {"HSE06": 3.856, "HSE06 with spin–orbit coupling": 3.856}, "HSE06_valleys_above_conduction_edge_eV": {"Γ": [0.0], "U": [1.67, 1.66, 1.65], "K": [2.16], "M": [2.83, 2.79, 2.8]}, "r2SCAN_splitting_of_top_two_valence_bands_by_strain_and_the_cells_low_symmetry_eV": 0.017, "structure_before_relaxing": {"cell_A": [[6.204, 0.0, 0.0], [-3.102, 5.373, 0.0], [0.0, 0.0, 10.375]], "symbols": ["Al", "N", "Ga", "N", "Ga", "N", "Ga", "N", "Ga", "N", "Al", "N", "Ga", "N", "Ga", "N", "Ga", "N", "Ga", "N", "Al", "N", "Ga", "N", "Ga", "N", "Ga", "N", "Al", "N", "Ga", "N"], "positions_A": [[-0.0, 1.791, 1.297], [-0.0, 1.791, 3.242], [1.551, 0.895, 3.89], [1.551, 0.895, 0.648], [-0.0, 1.791, 6.484], [-0.0, 1.791, 8.429], [1.551, 0.895, 9.078], [1.551, 0.895, 5.836], [-1.551, 4.477, 1.297], [-1.551, 4.477, 3.242], [-0.0, 3.582, 3.89], [-0.0, 3.582, 0.648], [-1.551, 4.477, 6.484], [-1.551, 4.477, 8.429], [-0.0, 3.582, 9.078], [-0.0, 3.582, 5.836], [3.102, 1.791, 1.297], [3.102, 1.791, 3.242], [4.653, 0.895, 3.89], [4.653, 0.895, 0.648], [3.102, 1.791, 6.484], [3.102, 1.791, 8.429], [4.653, 0.895, 9.078], [4.653, 0.895, 5.836], [1.551, 4.477, 1.297], [1.551, 4.477, 3.242], [3.102, 3.582, 3.89], [3.102, 3.582, 0.648], [1.551, 4.477, 6.484], [1.551, 4.477, 8.429], [3.102, 3.582, 9.078], [3.102, 3.582, 5.836]]}, "structure_after_relaxing": {"cell_A": [[6.204, 0.0, 0.0], [-3.102, 5.373, 0.0], [0.0, 0.0, 10.365]], "symbols": ["Al", "N", "Ga", "N", "Ga", "N", "Ga", "N", "Ga", "N", "Al", "N", "Ga", "N", "Ga", "N", "Ga", "N", "Ga", "N", "Al", "N", "Ga", "N", "Ga", "N", "Ga", "N", "Al", "N", "Ga", "N"], "positions_A": [[-0.002, 1.793, 1.306], [-0.004, 1.829, 3.203], [1.545, 0.9, 3.894], [1.516, 0.914, 0.665], [0.0, 1.798, 6.476], [0.0, 1.793, 8.41], [1.554, 0.9, 9.08], [1.584, 0.917, 5.835], [-1.55, 4.475, 1.313], [-1.522, 4.456, 3.264], [0.001, 3.575, 3.888], [0.002, 3.544, 0.659], [-1.541, 4.475, 6.475], [-1.545, 4.478, 8.415], [0.008, 3.583, 9.082], [0.035, 3.599, 5.776], [3.104, 1.791, 1.302], [3.104, 1.794, 3.235], [4.657, 0.898, 3.906], [4.688, 0.912, 0.654], [3.104, 1.79, 6.479], [3.102, 1.787, 8.366], [4.65, 0.891, 9.067], [4.621, 0.878, 5.858], [1.549, 4.478, 1.316], [1.52, 4.459, 3.258], [3.099, 3.582, 3.92], [3.099, 3.584, 0.631], [1.544, 4.475, 6.464], [1.545, 4.477, 8.354], [3.094, 3.58, 9.054], [3.07, 3.562, 5.87]]}}, "second_layer": {"material": "In0.0625Al0.9375N", "cell": "one special quasirandom structure of 32 atoms", "unstrained_a_by_Vegards_law_A": 3.129, "mean_strain_in_plane_percent": -0.86, "strain_along_growth_axis_percent": 0.61, "mean_tensile_stress_in_plane_GPa": -4.1, "mean_bond_lengths_A": {"Al–N": 1.887, "In–N": 2.075}, "band_gap_eV": {"HSE06": 4.989, "HSE06 with spin–orbit coupling": 4.974}, "HSE06_valleys_above_conduction_edge_eV": {"Γ": [0.0], "U": [0.98, 0.98, 0.98], "K": [1.11], "M": [1.83, 1.83, 1.83]}, "r2SCAN_splitting_of_top_two_valence_bands_by_strain_and_the_cells_low_symmetry_eV": 0.031, "structure_before_relaxing": {"cell_A": [[6.204, 0.0, 0.0], [-3.102, 5.373, 0.0], [0.0, 0.0, 10.086]], "symbols": ["In", "N", "Al", "N", "Al", "N", "Al", "N", "Al", "N", "Al", "N", "Al", "N", "Al", "N", "Al", "N", "Al", "N", "Al", "N", "Al", "N", "Al", "N", "Al", "N", "Al", "N", "Al", "N"], "positions_A": [[-0.0, 1.791, 1.261], [-0.0, 1.791, 3.152], [1.551, 0.895, 3.782], [1.551, 0.895, 0.63], [-0.0, 1.791, 6.304], [-0.0, 1.791, 8.195], [1.551, 0.895, 8.826], [1.551, 0.895, 5.674], [-1.551, 4.477, 1.261], [-1.551, 4.477, 3.152], [-0.0, 3.582, 3.782], [-0.0, 3.582, 0.63], [-1.551, 4.477, 6.304], [-1.551, 4.477, 8.195], [-0.0, 3.582, 8.826], [-0.0, 3.582, 5.674], [3.102, 1.791, 1.261], [3.102, 1.791, 3.152], [4.653, 0.895, 3.782], [4.653, 0.895, 0.63], [3.102, 1.791, 6.304], [3.102, 1.791, 8.195], [4.653, 0.895, 8.826], [4.653, 0.895, 5.674], [1.551, 4.477, 1.261], [1.551, 4.477, 3.152], [3.102, 3.582, 3.782], [3.102, 3.582, 0.63], [1.551, 4.477, 6.304], [1.551, 4.477, 8.195], [3.102, 3.582, 8.826], [3.102, 3.582, 5.674]]}, "structure_after_relaxing": {"cell_A": [[6.204, 0.0, 0.0], [-3.102, 5.373, 0.0], [0.0, 0.0, 10.095]], "symbols": ["In", "N", "Al", "N", "Al", "N", "Al", "N", "Al", "N", "Al", "N", "Al", "N", "Al", "N", "Al", "N", "Al", "N", "Al", "N", "Al", "N", "Al", "N", "Al", "N", "Al", "N", "Al", "N"], "positions_A": [[-0.0, 1.791, 1.289], [-0.0, 1.791, 3.398], [1.572, 0.883, 3.831], [1.671, 0.826, 0.558], [0.0, 1.791, 6.292], [-0.0, 1.791, 8.209], [1.566, 0.887, 8.778], [1.564, 0.888, 5.72], [-1.54, 4.483, 1.237], [-1.545, 4.481, 3.16], [0.0, 3.606, 3.831], [0.0, 3.721, 0.558], [-1.559, 4.473, 6.305], [-1.564, 4.47, 8.189], [0.0, 3.599, 8.778], [-0.0, 3.597, 5.72], [3.102, 1.779, 1.237], [3.102, 1.784, 3.16], [4.632, 0.883, 3.831], [4.533, 0.826, 0.558], [3.102, 1.801, 6.305], [3.102, 1.806, 8.189], [4.638, 0.887, 8.778], [4.64, 0.888, 5.72], [1.54, 4.483, 1.237], [1.545, 4.481, 3.16], [3.102, 3.582, 3.762], [3.102, 3.582, 0.648], [1.559, 4.473, 6.305], [1.564, 4.47, 8.189], [3.102, 3.582, 8.821], [3.102, 3.582, 5.666]]}}, "superlattice_before_relaxing": {"cell_A": [[6.204, 0.0, 0.0], [-3.102, 5.373, 0.0], [0.0, 0.0, 30.69]], "symbols": ["Al", "N", "Ga", "N", "Ga", "N", "Ga", "N", "Ga", "N", "Al", "N", "Ga", "N", "Ga", "N", "Ga", "N", "Ga", "N", "Al", "N", "Ga", "N", "Ga", "N", "Ga", "N", "Al", "N", "Ga", "N", "Al", "N", "Ga", "N", "Ga", "N", "Al", "N", "Ga", "N", "Ga", "N", "Ga", "N", "Ga", "N", "In", "N", "Al", "N", "Al", "N", "Al", "N", "Al", "N", "Al", "N", "Al", "N", "Al", "N", "Al", "N", "Al", "N", "Al", "N", "Al", "N", "Al", "N", "Al", "N", "Al", "N", "Al", "N", "In", "N", "Al", "N", "Al", "N", "Al", "N", "Al", "N", "Al", "N", "Al", "N", "Al", "N"], "positions_A": [[-0.002, 1.793, 1.306], [-0.004, 1.829, 3.203], [1.545, 0.9, 3.894], [1.516, 0.914, 0.665], [0.0, 1.798, 6.476], [0.0, 1.793, 8.41], [1.554, 0.9, 9.08], [1.584, 0.917, 5.835], [-1.55, 4.475, 1.313], [-1.522, 4.456, 3.264], [0.001, 3.575, 3.888], [0.002, 3.544, 0.659], [-1.541, 4.475, 6.475], [-1.545, 4.478, 8.415], [0.008, 3.583, 9.082], [0.035, 3.599, 5.776], [3.104, 1.791, 1.302], [3.104, 1.794, 3.235], [4.657, 0.898, 3.906], [4.688, 0.912, 0.654], [3.104, 1.79, 6.479], [3.102, 1.787, 8.366], [4.65, 0.891, 9.067], [4.621, 0.878, 5.858], [1.549, 4.478, 1.316], [1.52, 4.459, 3.258], [3.099, 3.582, 3.92], [3.099, 3.584, 0.631], [1.544, 4.475, 6.464], [1.545, 4.477, 8.354], [3.094, 3.58, 9.054], [3.07, 3.562, 5.87], [-0.002, 1.793, 11.671], [-0.004, 1.829, 13.568], [1.545, 0.9, 14.258], [1.516, 0.914, 11.03], [-1.55, 4.475, 11.678], [-1.522, 4.456, 13.628], [0.001, 3.575, 14.252], [0.002, 3.544, 11.024], [3.104, 1.791, 11.667], [3.104, 1.794, 13.6], [4.657, 0.898, 14.271], [4.688, 0.912, 11.019], [1.549, 4.478, 11.68], [1.52, 4.459, 13.623], [3.099, 3.582, 14.285], [3.099, 3.584, 10.995], [-0.0, 1.791, 16.837], [-0.0, 1.791, 18.945], [1.572, 0.883, 19.379], [1.671, 0.826, 16.106], [-0.0, 1.791, 21.839], [-0.0, 1.791, 23.757], [1.566, 0.887, 24.325], [1.564, 0.888, 21.268], [-1.54, 4.483, 16.785], [-1.545, 4.481, 18.708], [-0.0, 3.606, 19.379], [-0.0, 3.721, 16.106], [-1.559, 4.473, 21.852], [-1.564, 4.47, 23.736], [-0.0, 3.599, 24.325], [0.0, 3.597, 21.268], [3.102, 1.779, 16.785], [3.102, 1.784, 18.708], [4.632, 0.883, 19.379], [4.533, 0.826, 16.106], [3.102, 1.801, 21.852], [3.102, 1.806, 23.736], [4.638, 0.887, 24.325], [4.64, 0.888, 21.268], [1.54, 4.483, 16.785], [1.545, 4.481, 18.708], [3.102, 3.582, 19.309], [3.102, 3.582, 16.195], [1.559, 4.473, 21.852], [1.564, 4.47, 23.736], [3.102, 3.582, 24.368], [3.102, 3.582, 21.213], [-0.0, 1.791, 26.932], [-0.0, 1.791, 29.04], [1.572, 0.883, 29.474], [1.671, 0.826, 26.201], [-1.54, 4.483, 26.88], [-1.545, 4.481, 28.803], [-0.0, 3.606, 29.474], [-0.0, 3.721, 26.201], [3.102, 1.779, 26.88], [3.102, 1.784, 28.803], [4.632, 0.883, 29.474], [4.533, 0.826, 26.201], [1.54, 4.483, 26.88], [1.545, 4.481, 28.803], [3.102, 3.582, 29.404], [3.102, 3.582, 26.29]]}, "superlattice_after_relaxing": {"cell_A": [[6.204, 0.0, 0.0], [-3.102, 5.373, 0.0], [0.0, 0.0, 30.69]], "symbols": ["Al", "N", "Ga", "N", "Ga", "N", "Ga", "N", "Ga", "N", "Al", "N", "Ga", "N", "Ga", "N", "Ga", "N", "Ga", "N", "Al", "N", "Ga", "N", "Ga", "N", "Ga", "N", "Al", "N", "Ga", "N", "Al", "N", "Ga", "N", "Ga", "N", "Al", "N", "Ga", "N", "Ga", "N", "Ga", "N", "Ga", "N", "In", "N", "Al", "N", "Al", "N", "Al", "N", "Al", "N", "Al", "N", "Al", "N", "Al", "N", "Al", "N", "Al", "N", "Al", "N", "Al", "N", "Al", "N", "Al", "N", "Al", "N", "Al", "N", "In", "N", "Al", "N", "Al", "N", "Al", "N", "Al", "N", "Al", "N", "Al", "N", "Al", "N"], "positions_A": [[-0.001, 1.793, 1.281], [-0.003, 1.831, 3.189], [1.542, 0.903, 3.882], [1.528, 0.904, 0.668], [0.0, 1.798, 6.458], [0.0, 1.794, 8.394], [1.553, 0.901, 9.058], [1.585, 0.918, 5.825], [-1.555, 4.472, 1.323], [-1.524, 4.455, 3.27], [0.003, 3.573, 3.874], [-0.001, 3.559, 0.66], [-1.538, 4.476, 6.455], [-1.543, 4.48, 8.399], [0.008, 3.583, 9.061], [0.037, 3.598, 5.765], [3.103, 1.797, 1.308], [3.104, 1.798, 3.239], [4.661, 0.9, 3.89], [4.675, 0.905, 0.664], [3.106, 1.789, 6.461], [3.103, 1.784, 8.35], [4.652, 0.892, 9.049], [4.622, 0.878, 5.845], [1.554, 4.473, 1.318], [1.523, 4.458, 3.26], [3.099, 3.582, 3.92], [3.102, 3.585, 0.602], [1.544, 4.477, 6.447], [1.542, 4.48, 8.339], [3.094, 3.581, 9.02], [3.07, 3.563, 5.868], [-0.001, 1.795, 11.657], [-0.001, 1.833, 13.567], [1.559, 0.891, 14.223], [1.514, 0.917, 11.012], [-1.554, 4.474, 11.642], [-1.528, 4.454, 13.589], [-0.001, 3.596, 14.215], [0.003, 3.543, 11.008], [3.103, 1.797, 11.636], [3.102, 1.806, 13.57], [4.644, 0.892, 14.226], [4.69, 0.914, 11.007], [1.554, 4.475, 11.651], [1.528, 4.454, 13.594], [3.102, 3.585, 14.273], [3.099, 3.585, 10.962], [0.0, 1.807, 16.869], [-0.001, 1.791, 18.969], [1.571, 0.881, 19.404], [1.67, 0.831, 16.156], [-0.001, 1.788, 21.861], [-0.0, 1.789, 23.767], [1.567, 0.885, 24.339], [1.563, 0.885, 21.284], [-1.534, 4.482, 16.811], [-1.541, 4.478, 18.726], [-0.001, 3.604, 19.409], [-0.001, 3.724, 16.092], [-1.56, 4.471, 21.873], [-1.565, 4.468, 23.747], [-0.0, 3.598, 24.339], [-0.001, 3.595, 21.287], [3.101, 1.781, 16.826], [3.101, 1.782, 18.735], [4.632, 0.881, 19.404], [4.534, 0.831, 16.157], [3.102, 1.799, 21.87], [3.102, 1.805, 23.745], [4.637, 0.885, 24.34], [4.64, 0.885, 21.283], [1.533, 4.482, 16.811], [1.54, 4.478, 18.726], [3.101, 3.582, 19.332], [3.102, 3.584, 16.251], [1.559, 4.471, 21.873], [1.564, 4.468, 23.747], [3.102, 3.58, 24.385], [3.101, 3.581, 21.227], [-0.0, 1.788, 26.933], [0.0, 1.789, 29.028], [1.568, 0.882, 29.477], [1.673, 0.824, 26.205], [-1.539, 4.482, 26.888], [-1.544, 4.48, 28.802], [-0.001, 3.602, 29.473], [-0.0, 3.72, 26.204], [3.102, 1.775, 26.89], [3.101, 1.781, 28.806], [4.636, 0.883, 29.475], [4.531, 0.824, 26.205], [1.539, 4.482, 26.888], [1.544, 4.48, 28.802], [3.102, 3.582, 29.401], [3.102, 3.58, 26.297]]}, "run_times": ["r²SCAN+rVV10 relaxation of a strained layer in VASP, 2 runs (32 atoms): 1,080 to 1,158 s each on 16 vCPUs (AMD EPYC, Intel Xeon).", "r²SCAN and HSE06 levels of a strained layer in VASP, 2 runs (32 atoms): 778 to 4,783 s each on 16 vCPUs (AMD EPYC).", "r²SCAN levels of a strained layer, without and with spin–orbit coupling, in VASP, 2 runs (32 atoms): 345 to 847 s each on 16 vCPUs (AMD EPYC, Intel Xeon).", "r²SCAN relaxation of the superlattice in VASP, 2 runs (96 atoms): 1,981 to 2,166 s each on 60 vCPUs (AMD EPYC)."]}